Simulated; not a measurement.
{"formula": "LiPu2Cl6", "space_group": "P2_1/c", "property": "magnetic ground state among collinear orders", "method": {"name": "r²SCAN+rVV10", "program": "dft", "known_error": "On compounds of Ce, Yb and the actinides in our tests, it told rightly whether a magnet has a net moment or is an antiferromagnet in 29 of 41, and gave moments to 30 of 43 that have no magnetic order."}, "notes": ["The moments are spins alone, and a site's is that within a sphere whose radius is about 0.4 of its atom's shortest bond.", "The values with spin–orbit coupling rest on a further run, with no atom moved and the spins started along c. All the others leave it out. A small change in an actinide's spin doesn't show that the coupling matters little.", "The polarisation is averaged over about 0.1 eV.", "A partly filled 5f shell has several states in r²SCAN, and a calculation can end in one that is up to 0.1 eV per atom above the lowest, with another gap and another ranking of the magnetic orders. In our tests, r²SCAN's volumes for metals with moments on plutonium ran from 6% too small to 10% too large. In our tests, r²SCAN put plutonium's dihalides, Pu₂Cl₅ and Pu₂Br₅ 50 to 150 meV per atom below mixtures of the metal and the trihalide. That is doubtful, since a study of the phase diagram of Pu and PuCl₃ found no lower chloride (Los Alamos report LADC-5728).", "The moments on plutonium are the spins alone, without the orbital moment, which opposes the spin and is usually as large or larger. The real moments on plutonium, and their order, may be quite different, and in many such metals they vanish. With five 5f electrons plutonium's real moment is about 1 μB at most, and with six it is zero, so a larger spin here doesn't mean a larger real moment.", "Without a U, r²SCAN+rVV10 can turn an insulating oxide or halide with moments into a metal.", "r²SCAN+rVV10 can give a metal moments that are too large, or that the real one lacks, and can choose the wrong order."], "caution": "Some of these results are doubtful; see the notes after them.", "values": {"magnetic_order": "ferromagnetic", "kind_of_order_is_decided_in_this_method": true, "net_moment_μB_per_formula_unit": 11.0, "magnetisation_T": 0.62, "site_moments_μB": {"Pu": 5.13}, "spin_polarisation_at_fermi_level_percent": 100, "whole_band_gap_of_the_insulating_spin_eV": 5.92, "with_spin_orbit": {"sizes_of_spin_moments_μB": {"Pu": 4.97}, "net_spin_moment_μB_per_formula_unit": 10.71}, "without_it_on_the_same_k_points": {"sizes_of_spin_moments_μB": {"Pu": 5.13}, "net_spin_moment_μB_per_formula_unit": 11.0}, "list_of_orders": [{"order": "parallel spins", "energy_meV_per_magnetic_atom": 0}, {"order": "spins opposed in half of the Pu–Pu pairs at 4.54 Å, all at 4.96 Å, half at 5.20 Å, half at 5.74 Å and half at 5.82 Å", "energy_meV_per_magnetic_atom": 4.7}, {"order": "spins opposed in half of the Pu–Pu pairs at 4.54 Å, none at 4.96 Å, half at 5.20 Å, half at 5.74 Å and half at 5.82 Å", "energy_meV_per_magnetic_atom": 5.0}, {"order": "spins opposed in none of the Pu–Pu pairs at 4.54 Å, all at 4.96 Å, all at 5.20 Å, all at 5.74 Å and none at 5.82 Å", "energy_meV_per_magnetic_atom": 6.9}, {"order": "spins opposed in all of the Pu–Pu pairs at 4.54 Å, none at 4.96 Å, all at 5.20 Å, all at 5.74 Å and all at 5.82 Å", "energy_meV_per_magnetic_atom": 8.2}]}, "structure": {"cell": {"a": 6.178, "b": 7.481, "c": 10.764, "beta": 124.07}, "sites": [["Li", "2a", 0, 0, 0], ["Pu", "4e", 0.283, 0.1169, 0.7412], ["Cl", "4e", 0.1399, 0.0316, 0.2595], ["Cl", "4e", 0.2101, 0.6885, 0.0606], ["Cl", "4e", 0.3949, 0.1633, 0.0586]], "relaxed_in": "r²SCAN+rVV10", "starting_structure": "a calculated one from the Alexandria database"}, "ground_state": {"method": "r²SCAN+rVV10", "program": "dft", "energy_above_hull_meV_per_atom": 13}, "notes_on_the_results": {"notes": ["By their coarse meshes of k-points, the list's energies can be several meV off.", "The crystal's relaxation moved far from the starting structure.", "The pairs that Cl bridges at over 140° are Pu–Cl–Pu at 5.74 Å (144°) and 5.82 Å (151°).", "This is the lowest state found from 17 collinear starts. The list's distances and energies, per Pu, are from rougher runs with fewer k-points, on the structure relaxed from parallel spins. With the two compared states relaxed and with the full k-points, the best other state lies 10.6 meV per Pu higher. The list leaves out further states, from +9.4 up.", "It is a half-metal, with its gap in the minority spin. DFT can miss strong correlation in the 5f bands of plutonium, so the real states at the Fermi level may be quite different."]}}